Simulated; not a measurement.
{"material": "amorphous Sc₀.₆Tm₀.₄O₁.₀₉N₀.₂₇ on GaN", "family": "amorphous insulators on GaN and silicon carbide", "design": {"channel": "GaN", "host": "Sc", "guest": "Tm", "share": 0.4, "nitrogen": 0.2}, "what": "one periodic stack of amorphous Sc₀.₆Tm₀.₄O₁.₀₉N₀.₂₇ and GaN(0001), with two interfaces", "formula": "Ga120Sc28Tm19H18N135O57", "method": "Quenched from the melt with the learned potential PET-MAD, and partly relaxed in r²SCAN (our DFT code) with the channel's inner planes held. The barriers use this stack's line-up, HSE06 edges for the channel, and dielectric-dependent PBE0 edges for the vibrating glass. The channel is two mirrored halves, whose backs are capped with hydrogen and face each other across a gap.", "check_against_measurements": {"summary": "Barriers for holes were compared with 18 photoemission values from three groups, mostly of simple oxides on GaN. A change of insulator within one group's values was 0.63 eV off, against 1.03 eV for predicting no change, but among the metal oxides alone it was hardly better than predicting no change. Barriers for electrons failed the same check (1.6 eV off, no better than no change), and oxynitrides, the interface's own dipole and the other properties are unchecked.", "properties": {"barrier for holes": {"bar": "missed, with an error in a change of 0.63 eV, where 0.5 was allowed and predicting no change gives 1.03", "least_change_taken_as_resolved": "0.65 eV"}}, "failed": {"barrier for electrons": "an error in a change of 1.63 eV, against a bar of 0.50 and 1.60 for predicting no change"}}, "known_limit": "Against 12 measured cases on GaN and SiC, ten of this method's conduction edges were within about 0.8 eV, as often high as low. MgO's was about 3 eV too low, and that of an oxide of Al and Ti 1.5 eV too high. So a change in the barrier for electrons between insulators was no better than predicting none. Where our DFT code holds a lanthanide's 4f shell in the core, it uses pslibrary's PAW files with an added f projector. That projector was set by agreement with VASP, so a repeat in VASP isn't wholly independent.", "caveats": ["The learned potential treated Tm as Lu. DFT has Tm with its 4f shell in the core, so the edges leave out any 4f levels.", "By our own rule, a cell is partly crystallised if its cations' strongest Bragg peak is over half a perfect crystal's. Glassy ones have 0.15 to 0.4 of it, and some lie between.", "The hybrid's gaps of these glasses can miss those of real films by about 2 eV either way. Silica's is 9.9 eV against a measured 8.9 (Afanas'ev and Stesmans, 2000), and MgO's barriers on GaN are 2.3 eV for holes and 0.1 for electrons, against a measured 1.2 and 2.8 (Supardan and colleagues, 2019)."], "quench_ps": 13.8, "partly_crystallised": false, "strongest_bragg_peak_of_the_cations": 0.341, "barriers_ev": {"electrons": 1.373, "holes": -0.156}, "r2scan_gap_at_one_k_point_ev": 1.888, "largest_force_left_ev_angstrom": 0.051, "structure_from_learned_potential": {"lattice_angstrom": [[9.567, 5.524, 0.0], [-9.567, 5.524, 0.0], [0.0, 0.0, 47.19]], "sites_fractional": [["Ga", 0.9932, 0.4991, 0.5948], ["Ga", 0.1654, 0.8327, 0.5931], ["Ga", 0.0025, 0.002, 0.5919], ["Ga", 0.1668, 0.3366, 0.5912], ["Ga", 0.335, 0.6656, 0.5949], ["Ga", 0.3335, 0.1651, 0.5953], ["Ga", 0.4981, 0.5008, 0.594], ["Ga", 0.666, 0.8328, 0.5917], ["Ga", 0.5014, 0.001, 0.5944], ["Ga", 0.667, 0.3365, 0.5961], ["Ga", 0.83, 0.6706, 0.5984], ["Ga", 0.8355, 0.1673, 0.5956], ["N", 0.1656, 0.6647, 0.5818], ["N", 0.3338, 0.9997, 0.5811], ["N", 0.1716, 0.1695, 0.5801], ["N", 0.3358, 0.5025, 0.5798], ["N", 0.4976, 0.8338, 0.5805], ["N", 0.4989, 0.3334, 0.582], ["N", 0.6655, 0.6646, 0.581], ["N", 0.834, 0.0017, 0.5802], ["N", 0.6687, 0.17, 0.5824], ["N", 0.8293, 0.504, 0.5817], ["N", 0.9974, 0.8305, 0.5812], ["N", 0.9958, 0.3344, 0.5807], ["Ga", 0.1665, 0.6659, 0.5398], ["Ga", 0.3336, 0.0003, 0.5394], ["Ga", 0.1681, 0.167, 0.5389], ["Ga", 0.3344, 0.501, 0.5388], ["Ga", 0.499, 0.8332, 0.5392], ["Ga", 0.5, 0.3332, 0.54], ["Ga", 0.6673, 0.6658, 0.5395], ["Ga", 0.8335, 0.0009, 0.539], ["Ga", 0.6674, 0.1677, 0.5401], ["Ga", 0.8325, 0.501, 0.5402], ["Ga", 0.9987, 0.8317, 0.5396], ["Ga", 0.9985, 0.3334, 0.5393], ["N", 0.0, 0.5, 0.526], ["N", 0.1667, 0.8333, 0.526], ["N", 0.0, 0.0, 0.526], ["N", 0.1667, 0.3333, 0.526], ["N", 0.3333, 0.6667, 0.526], ["N", 0.3333, 0.1667, 0.526], ["N", 0.5, 0.5, 0.526], ["N", 0.6667, 0.8333, 0.526], ["N", 0.5, 0.0, 0.526], ["N", 0.6667, 0.3333, 0.526], ["N", 0.8333, 0.6667, 0.526], ["N", 0.8333, 0.1667, 0.526], ["Ga", 0.0, 0.5, 0.4845], ["Ga", 0.1667, 0.8333, 0.4845], ["Ga", 0.0, 0.0, 0.4845], ["Ga", 0.1667, 0.3333, 0.4845], ["Ga", 0.3333, 0.6667, 0.4845], ["Ga", 0.3333, 0.1667, 0.4845], ["Ga", 0.5, 0.5, 0.4845], ["Ga", 0.6667, 0.8333, 0.4845], ["Ga", 0.5, 0.0, 0.4845], ["Ga", 0.6667, 0.3333, 0.4845], ["Ga", 0.8333, 0.6667, 0.4845], ["Ga", 0.8333, 0.1667, 0.4845], ["N", 0.1667, 0.6667, 0.4709], ["N", 0.3333, 1.0, 0.4709], ["N", 0.1667, 0.1667, 0.4709], ["N", 0.3333, 0.5, 0.4709], ["N", 0.5, 0.8333, 0.4709], ["N", 0.5, 0.3333, 0.4709], ["N", 0.6667, 0.6667, 0.4709], ["N", 0.8333, 1.0, 0.4709], ["N", 0.6667, 0.1667, 0.4709], ["N", 0.8333, 0.5, 0.4709], ["N", 0.0, 0.8333, 0.4709], ["N", 1.0, 0.3333, 0.4709], ["Ga", 0.1667, 0.6667, 0.4295], ["Ga", 0.3333, 1.0, 0.4295], ["Ga", 0.1667, 0.1667, 0.4295], ["Ga", 0.3333, 0.5, 0.4295], ["Ga", 0.5, 0.8333, 0.4295], ["Ga", 0.5, 0.3333, 0.4295], ["Ga", 0.6667, 0.6667, 0.4295], ["Ga", 0.8333, 1.0, 0.4295], ["Ga", 0.6667, 0.1667, 0.4295], ["Ga", 0.8333, 0.5, 0.4295], ["Ga", 0.0, 0.8333, 0.4295], ["Ga", 1.0, 0.3333, 0.4295], ["N", 0.0, 0.5, 0.4159], ["N", 0.1667, 0.8333, 0.4159], ["N", 0.0, 0.0, 0.4159], ["N", 0.1667, 0.3333, 0.4159], ["N", 0.3333, 0.6667, 0.4159], ["N", 0.3333, 0.1667, 0.4159], ["N", 0.5, 0.5, 0.4159], ["N", 0.6667, 0.8333, 0.4159], ["N", 0.5, 0.0, 0.4159], ["N", 0.6667, 0.3333, 0.4159], ["N", 0.8333, 0.6667, 0.4159], ["N", 0.8333, 0.1667, 0.4159], ["Ga", 0.0, 0.5, 0.3744], ["Ga", 0.1667, 0.8333, 0.3744], ["Ga", 0.0, 0.0, 0.3744], ["Ga", 0.1667, 0.3333, 0.3744], ["Ga", 0.3333, 0.6667, 0.3744], ["Ga", 0.3333, 0.1667, 0.3744], ["Ga", 0.5, 0.5, 0.3744], ["Ga", 0.6667, 0.8333, 0.3744], ["Ga", 0.5, 0.0, 0.3744], ["Ga", 0.6667, 0.3333, 0.3744], ["Ga", 0.8333, 0.6667, 0.3744], ["Ga", 0.8333, 0.1667, 0.3744], ["N", 0.1667, 0.6667, 0.3609], ["N", 0.3333, 1.0, 0.3609], ["N", 0.1667, 0.1667, 0.3609], ["N", 0.3333, 0.5, 0.3609], ["N", 0.5, 0.8333, 0.3609], ["N", 0.5, 0.3333, 0.3609], ["N", 0.6667, 0.6667, 0.3609], ["N", 0.8333, 1.0, 0.3609], ["N", 0.6667, 0.1667, 0.3609], ["N", 0.8333, 0.5, 0.3609], ["N", 0.0, 0.8333, 0.3609], ["N", 1.0, 0.3333, 0.3609], ["H", 0.3333, 1.0, 0.3392], ["H", 0.1667, 0.1667, 0.3392], ["H", 0.3333, 0.5, 0.3392], ["H", 0.5, 0.8333, 0.3392], ["H", 0.6667, 0.6667, 0.3392], ["H", 0.6667, 0.1667, 0.3392], ["H", 0.8333, 0.5, 0.3392], ["H", 0.0, 0.8333, 0.3392], ["H", 1.0, 0.3333, 0.3392], ["Ga", 0.0016, 0.502, 0.9994], ["Ga", 0.1633, 0.8316, 0.0047], ["Ga", 0.9968, 0.9997, 0.0024], ["Ga", 0.1662, 0.331, 0.9977], ["Ga", 0.3322, 0.6665, 0.9991], ["Ga", 0.3335, 0.1661, 0.0015], ["Ga", 0.5006, 0.4996, 0.9985], ["Ga", 0.6637, 0.8328, 0.9977], ["Ga", 0.4974, 0.9991, 0.0011], ["Ga", 0.6689, 0.3354, 0.9996], ["Ga", 0.8318, 0.6661, 0.9997], ["Ga", 0.8273, 0.1616, 0.9997], ["N", 0.1669, 0.6641, 0.0143], ["N", 0.3327, 0.0003, 0.0147], ["N", 0.1668, 0.1664, 0.0139], ["N", 0.3334, 0.4997, 0.0123], ["N", 0.4982, 0.8322, 0.0132], ["N", 0.5009, 0.3343, 0.0131], ["N", 0.6644, 0.6662, 0.0128], ["N", 0.8283, 0.9978, 0.0139], ["N", 0.665, 0.1679, 0.0137], ["N", 0.8349, 0.5011, 0.0129], ["N", 0.9947, 0.8307, 0.0151], ["N", 0.9972, 0.3313, 0.0122], ["Ga", 0.167, 0.6652, 0.0555], ["Ga", 0.3341, 0.0008, 0.0559], ["Ga", 0.1669, 0.1673, 0.0552], ["Ga", 0.3335, 0.4999, 0.0541], ["Ga", 0.5, 0.8327, 0.0547], ["Ga", 0.5006, 0.3343, 0.0549], ["Ga", 0.6662, 0.6668, 0.0544], ["Ga", 0.8318, 0.9994, 0.0551], ["Ga", 0.667, 0.1673, 0.055], ["Ga", 0.834, 0.5004, 0.0547], ["Ga", 0.9983, 0.8326, 0.0559], ["Ga", 0.9999, 0.3329, 0.0542], ["N", 0.0, 0.5, 0.0686], ["N", 0.1667, 0.8333, 0.0686], ["N", 0.0, 0.0, 0.0686], ["N", 0.1667, 0.3333, 0.0686], ["N", 0.3333, 0.6667, 0.0686], ["N", 0.3333, 0.1667, 0.0686], ["N", 0.5, 0.5, 0.0686], ["N", 0.6667, 0.8333, 0.0686], ["N", 0.5, 0.0, 0.0686], ["N", 0.6667, 0.3333, 0.0686], ["N", 0.8333, 0.6667, 0.0686], ["N", 0.8333, 0.1667, 0.0686], ["Ga", 0.0, 0.5, 0.1101], ["Ga", 0.1667, 0.8333, 0.1101], ["Ga", 0.0, 0.0, 0.1101], ["Ga", 0.1667, 0.3333, 0.1101], ["Ga", 0.3333, 0.6667, 0.1101], ["Ga", 0.3333, 0.1667, 0.1101], ["Ga", 0.5, 0.5, 0.1101], ["Ga", 0.6667, 0.8333, 0.1101], ["Ga", 0.5, 0.0, 0.1101], ["Ga", 0.6667, 0.3333, 0.1101], ["Ga", 0.8333, 0.6667, 0.1101], ["Ga", 0.8333, 0.1667, 0.1101], ["N", 0.1667, 0.6667, 0.1236], ["N", 0.3333, 1.0, 0.1236], ["N", 0.1667, 0.1667, 0.1236], ["N", 0.3333, 0.5, 0.1236], ["N", 0.5, 0.8333, 0.1236], ["N", 0.5, 0.3333, 0.1236], ["N", 0.6667, 0.6667, 0.1236], ["N", 0.8333, 1.0, 0.1236], ["N", 0.6667, 0.1667, 0.1236], ["N", 0.8333, 0.5, 0.1236], ["N", 0.0, 0.8333, 0.1236], ["N", 1.0, 0.3333, 0.1236], ["Ga", 0.1667, 0.6667, 0.1651], ["Ga", 0.3333, 1.0, 0.1651], ["Ga", 0.1667, 0.1667, 0.1651], ["Ga", 0.3333, 0.5, 0.1651], ["Ga", 0.5, 0.8333, 0.1651], ["Ga", 0.5, 0.3333, 0.1651], ["Ga", 0.6667, 0.6667, 0.1651], ["Ga", 0.8333, 1.0, 0.1651], ["Ga", 0.6667, 0.1667, 0.1651], ["Ga", 0.8333, 0.5, 0.1651], ["Ga", 0.0, 0.8333, 0.1651], ["Ga", 1.0, 0.3333, 0.1651], ["N", 0.0, 0.5, 0.1787], ["N", 0.1667, 0.8333, 0.1787], ["N", 0.0, 0.0, 0.1787], ["N", 0.1667, 0.3333, 0.1787], ["N", 0.3333, 0.6667, 0.1787], ["N", 0.3333, 0.1667, 0.1787], ["N", 0.5, 0.5, 0.1787], ["N", 0.6667, 0.8333, 0.1787], ["N", 0.5, 0.0, 0.1787], ["N", 0.6667, 0.3333, 0.1787], ["N", 0.8333, 0.6667, 0.1787], ["N", 0.8333, 0.1667, 0.1787], ["Ga", 0.0, 0.5, 0.2201], ["Ga", 0.1667, 0.8333, 0.2201], ["Ga", 0.0, 0.0, 0.2201], ["Ga", 0.1667, 0.3333, 0.2201], ["Ga", 0.3333, 0.6667, 0.2201], ["Ga", 0.3333, 0.1667, 0.2201], ["Ga", 0.5, 0.5, 0.2201], ["Ga", 0.6667, 0.8333, 0.2201], ["Ga", 0.5, 0.0, 0.2201], ["Ga", 0.6667, 0.3333, 0.2201], ["Ga", 0.8333, 0.6667, 0.2201], ["Ga", 0.8333, 0.1667, 0.2201], ["N", 0.1667, 0.6667, 0.2337], ["N", 0.3333, 1.0, 0.2337], ["N", 0.1667, 0.1667, 0.2337], ["N", 0.3333, 0.5, 0.2337], ["N", 0.5, 0.8333, 0.2337], ["N", 0.5, 0.3333, 0.2337], ["N", 0.6667, 0.6667, 0.2337], ["N", 0.8333, 1.0, 0.2337], ["N", 0.6667, 0.1667, 0.2337], ["N", 0.8333, 0.5, 0.2337], ["N", 0.0, 0.8333, 0.2337], ["N", 1.0, 0.3333, 0.2337], ["H", 0.3333, 1.0, 0.2553], ["H", 0.1667, 0.1667, 0.2553], ["H", 0.3333, 0.5, 0.2553], ["H", 0.5, 0.8333, 0.2553], ["H", 0.6667, 0.6667, 0.2553], ["H", 0.6667, 0.1667, 0.2553], ["H", 0.8333, 0.5, 0.2553], ["H", 0.0, 0.8333, 0.2553], ["H", 1.0, 0.3333, 0.2553], ["N", 0.8215, 0.6872, 0.6394], ["O", 0.436, 0.5671, 0.6994], ["O", 0.5346, 0.3394, 0.908], ["O", 0.6454, 0.492, 0.6836], ["O", 0.0093, 0.6801, 0.6839], ["O", 0.0493, 0.0924, 0.7402], ["O", 0.1588, 0.402, 0.8549], ["O", 0.9864, 0.9755, 0.9638], ["O", 0.23, 0.8656, 0.911], ["Tm", 0.0685, 0.7371, 0.8239], ["Sc", 0.7, 0.4997, 0.9318], ["O", 0.0306, 0.0194, 0.6302], ["Tm", 0.1021, 0.0091, 0.7764], ["O", 0.1067, 0.1326, 0.8551], ["O", 0.0208, 0.5123, 0.9592], ["Sc", 0.8285, 0.8277, 0.942], ["O", 0.5571, 0.8909, 0.7902], ["Sc", 0.4841, 0.468, 0.877], ["Sc", 0.492, 0.3379, 0.655], ["O", 0.9718, 0.5108, 0.6337], ["N", 0.9387, 0.5692, 0.7935], ["O", 0.9799, 0.0075, 0.6862], ["Sc", 0.5694, 0.2312, 0.8753], ["Tm", 0.1174, 0.5386, 0.7768], ["Sc", 0.9634, 0.1918, 0.7625], ["O", 0.6694, 0.3455, 0.9598], ["N", 0.6627, 0.8788, 0.6882], ["O", 0.3347, 0.8283, 0.6826], ["O", 0.0341, 0.1464, 0.7993], ["Sc", 0.5181, 0.1819, 0.9395], ["O", 0.2107, 0.9748, 0.6869], ["Sc", 0.2756, 0.6079, 0.8381], ["N", 0.2733, 0.6988, 0.739], ["Tm", 0.1586, 0.6467, 0.6554], ["Sc", 0.2442, 0.5191, 0.7191], ["O", 0.1023, 0.3826, 0.7458], ["O", 0.8323, 0.2577, 0.779], ["N", 0.5454, 0.1399, 0.8006], ["Sc", 0.8242, 0.9263, 0.7165], ["N", 0.1626, 0.3199, 0.958], ["O", 0.7524, 0.3303, 0.849], ["O", 0.316, 0.2078, 0.7868], ["Sc", 0.825, 0.5261, 0.6579], ["O", 0.3646, 0.1585, 0.6349], ["O", 0.5071, 0.0187, 0.962], ["Sc", 0.5617, 0.9765, 0.8274], ["O", 0.5002, 0.4905, 0.9581], ["O", 0.8557, 0.5301, 0.9014], ["N", 0.5815, 0.1068, 0.9062], ["Sc", 0.3227, 0.3207, 0.9388], ["O", 0.3255, 0.642, 0.6338], ["Sc", 0.1432, 0.2836, 0.8869], ["O", 0.4356, 0.8229, 0.8533], ["O", 0.1043, 0.6193, 0.8559], ["Tm", 0.0302, 0.1732, 0.6546], ["O", 0.3401, 0.1611, 0.9608], ["Tm", 0.1625, 0.9939, 0.8767], ["Tm", 0.8831, 0.6843, 0.7642], ["Sc", 0.4717, 0.2235, 0.7599], ["O", 0.8396, 0.145, 0.6354], ["O", 0.7171, 0.9392, 0.8437], ["O", 0.4047, 0.2824, 0.7258], ["O", 0.2151, 0.9478, 0.8062], ["Tm", 0.2244, 0.3046, 0.8209], ["Tm", 0.3112, 0.8715, 0.7723], ["Sc", 0.8688, 0.7101, 0.8858], ["O", 0.9792, 0.8732, 0.9112], ["O", 0.4608, 0.6001, 0.8516], ["N", 0.6576, 0.8337, 0.9573], ["N", 0.3875, 0.0529, 0.8612], ["Sc", 0.6662, 0.9819, 0.6517], ["O", 0.5199, 0.8276, 0.9069], ["Sc", 0.704, 0.8353, 0.7748], ["Tm", 0.9428, 0.4344, 0.8736], ["Tm", 0.4782, 0.8565, 0.7151], ["O", 0.1574, 0.4896, 0.6817], ["O", 0.3373, 0.4463, 0.9048], ["O", 0.6441, 0.4199, 0.7617], ["Tm", 0.9195, 0.9705, 0.8315], ["O", 0.719, 0.7198, 0.7397], ["Sc", 0.3421, 0.9804, 0.655], ["O", 0.1602, 0.3455, 0.6294], ["Sc", 0.4105, 0.9225, 0.8895], ["O", 0.1545, 0.8257, 0.966], ["Sc", 0.5869, 0.7789, 0.8702], ["N", 0.1025, 0.839, 0.75], ["O", 0.1744, 0.8391, 0.6335], ["Sc", 0.992, 0.3234, 0.9453], ["N", 0.766, 0.0043, 0.7494], ["Tm", 0.1537, 0.985, 0.9409], ["O", 0.51, 0.0003, 0.6344], ["O", 0.9909, 0.3136, 0.9031], ["Sc", 0.1676, 0.7985, 0.7127], ["Sc", 0.6434, 0.0001, 0.9378], ["O", 0.8141, 0.6586, 0.9599], ["O", 0.4236, 0.3188, 0.8459], ["Sc", 0.6435, 0.0795, 0.7671], ["Tm", 0.6348, 0.6842, 0.6621], ["O", 0.6531, 0.8253, 0.6304], ["Tm", 0.5651, 0.498, 0.7239], ["N", 0.4724, 0.0281, 0.7412], ["N", 0.8812, 0.8453, 0.791], ["Tm", 0.0138, 0.8654, 0.6589], ["O", 0.8166, 0.1549, 0.9597], ["O", 0.2404, 0.7165, 0.8046], ["N", 0.9763, 0.8292, 0.8529], ["O", 0.2091, 0.1535, 0.9096], ["N", 0.663, 0.6576, 0.8999], ["Sc", 0.3801, 0.1327, 0.8218], ["Sc", 0.1729, 0.6978, 0.9421], ["Tm", 0.7523, 0.3657, 0.8019], ["O", 0.6617, 0.359, 0.6358], ["O", 0.2326, 0.4795, 0.8029], ["O", 0.4834, 0.4954, 0.6358], ["Tm", 0.4863, 0.657, 0.9347], ["Sc", 0.2999, 0.4703, 0.6575], ["O", 0.3276, 0.6776, 0.9587], ["Tm", 0.2017, 0.1376, 0.7085], ["O", 0.2502, 0.28, 0.6753]]}, "structure_after_r2scan": {"lattice_angstrom": [[9.567, 5.524, 0.0], [-9.567, 5.524, 0.0], [0.0, 0.0, 47.19]], "sites_fractional": [["Ga", 0.9957, 0.5007, 0.5949], ["Ga", 0.1674, 0.8345, 0.5933], ["Ga", 0.0038, 0.0035, 0.5925], ["Ga", 0.1671, 0.3363, 0.5916], ["Ga", 0.3366, 0.666, 0.5948], ["Ga", 0.335, 0.1671, 0.596], ["Ga", 0.4988, 0.5013, 0.5944], ["Ga", 0.6664, 0.833, 0.592], ["Ga", 0.5021, 0.0021, 0.5942], ["Ga", 0.67, 0.3378, 0.5956], ["Ga", 0.8317, 0.6721, 0.5987], ["Ga", 0.8353, 0.1673, 0.5957], ["N", 0.1677, 0.6665, 0.5817], ["N", 0.335, 0.002, 0.5812], ["N", 0.1728, 0.1702, 0.5802], ["N", 0.3362, 0.5021, 0.5799], ["N", 0.4988, 0.8348, 0.5804], ["N", 0.5008, 0.3345, 0.582], ["N", 0.6661, 0.6651, 0.5811], ["N", 0.8348, 0.0019, 0.5804], ["N", 0.6696, 0.1706, 0.582], ["N", 0.832, 0.5058, 0.5816], ["N", 0.9994, 0.8325, 0.5813], ["N", 0.9966, 0.3347, 0.5808], ["Ga", 0.1668, 0.6662, 0.54], ["Ga", 0.3337, 0.0007, 0.5397], ["Ga", 0.1683, 0.1671, 0.5392], ["Ga", 0.3345, 0.5009, 0.539], ["Ga", 0.4991, 0.8333, 0.5393], ["Ga", 0.5, 0.3334, 0.5402], ["Ga", 0.6673, 0.6658, 0.5397], ["Ga", 0.8337, 0.0009, 0.5393], ["Ga", 0.6676, 0.1678, 0.5401], ["Ga", 0.8329, 0.5014, 0.5403], ["Ga", 0.9988, 0.8319, 0.5398], ["Ga", 0.9986, 0.3335, 0.5395], ["N", 0.0, 0.5, 0.526], ["N", 0.1667, 0.8333, 0.526], ["N", 0.0, 0.0, 0.526], ["N", 0.1667, 0.3333, 0.526], ["N", 0.3333, 0.6667, 0.526], ["N", 0.3333, 0.1667, 0.526], ["N", 0.5, 0.5, 0.526], ["N", 0.6667, 0.8333, 0.526], ["N", 0.5, 0.0, 0.526], ["N", 0.6667, 0.3333, 0.526], ["N", 0.8333, 0.6667, 0.526], ["N", 0.8333, 0.1667, 0.526], ["Ga", 0.0, 0.5, 0.4845], ["Ga", 0.1667, 0.8333, 0.4845], ["Ga", 0.0, 0.0, 0.4845], ["Ga", 0.1667, 0.3333, 0.4845], ["Ga", 0.3333, 0.6667, 0.4845], ["Ga", 0.3333, 0.1667, 0.4845], ["Ga", 0.5, 0.5, 0.4845], ["Ga", 0.6667, 0.8333, 0.4845], ["Ga", 0.5, 0.0, 0.4845], ["Ga", 0.6667, 0.3333, 0.4845], ["Ga", 0.8333, 0.6667, 0.4845], ["Ga", 0.8333, 0.1667, 0.4845], ["N", 0.1667, 0.6667, 0.4709], ["N", 0.3333, 1.0, 0.4709], ["N", 0.1667, 0.1667, 0.4709], ["N", 0.3333, 0.5, 0.4709], ["N", 0.5, 0.8333, 0.4709], ["N", 0.5, 0.3333, 0.4709], ["N", 0.6667, 0.6667, 0.4709], ["N", 0.8333, 1.0, 0.4709], ["N", 0.6667, 0.1667, 0.4709], ["N", 0.8333, 0.5, 0.4709], ["N", 0.0, 0.8333, 0.4709], ["N", 1.0, 0.3333, 0.4709], ["Ga", 0.1667, 0.6667, 0.4295], ["Ga", 0.3333, 1.0, 0.4295], ["Ga", 0.1667, 0.1667, 0.4295], ["Ga", 0.3333, 0.5, 0.4295], ["Ga", 0.5, 0.8333, 0.4295], ["Ga", 0.5, 0.3333, 0.4295], ["Ga", 0.6667, 0.6667, 0.4295], ["Ga", 0.8333, 1.0, 0.4295], ["Ga", 0.6667, 0.1667, 0.4295], ["Ga", 0.8333, 0.5, 0.4295], ["Ga", 0.0, 0.8333, 0.4295], ["Ga", 1.0, 0.3333, 0.4295], ["N", 0.0, 0.5, 0.4159], ["N", 0.1667, 0.8333, 0.4159], ["N", 0.0, 0.0, 0.4159], ["N", 0.1667, 0.3333, 0.4159], ["N", 0.3333, 0.6667, 0.4159], ["N", 0.3333, 0.1667, 0.4159], ["N", 0.5, 0.5, 0.4159], ["N", 0.6667, 0.8333, 0.4159], ["N", 0.5, 0.0, 0.4159], ["N", 0.6667, 0.3333, 0.4159], ["N", 0.8333, 0.6667, 0.4159], ["N", 0.8333, 0.1667, 0.4159], ["Ga", 0.0, 0.5, 0.3744], ["Ga", 0.1667, 0.8333, 0.3744], ["Ga", 0.0, 0.0, 0.3744], ["Ga", 0.1667, 0.3333, 0.3744], ["Ga", 0.3333, 0.6667, 0.3744], ["Ga", 0.3333, 0.1667, 0.3744], ["Ga", 0.5, 0.5, 0.3744], ["Ga", 0.6667, 0.8333, 0.3744], ["Ga", 0.5, 0.0, 0.3744], ["Ga", 0.6667, 0.3333, 0.3744], ["Ga", 0.8333, 0.6667, 0.3744], ["Ga", 0.8333, 0.1667, 0.3744], ["N", 0.1667, 0.6667, 0.3609], ["N", 0.3333, 1.0, 0.3609], ["N", 0.1667, 0.1667, 0.3609], ["N", 0.3333, 0.5, 0.3609], ["N", 0.5, 0.8333, 0.3609], ["N", 0.5, 0.3333, 0.3609], ["N", 0.6667, 0.6667, 0.3609], ["N", 0.8333, 1.0, 0.3609], ["N", 0.6667, 0.1667, 0.3609], ["N", 0.8333, 0.5, 0.3609], ["N", 0.0, 0.8333, 0.3609], ["N", 1.0, 0.3333, 0.3609], ["H", 0.3333, 1.0, 0.3392], ["H", 0.1667, 0.1667, 0.3392], ["H", 0.3333, 0.5, 0.3392], ["H", 0.5, 0.8333, 0.3392], ["H", 0.6667, 0.6667, 0.3392], ["H", 0.6667, 0.1667, 0.3392], ["H", 0.8333, 0.5, 0.3392], ["H", 0.0, 0.8333, 0.3392], ["H", 1.0, 0.3333, 0.3392], ["Ga", 0.0023, 0.5015, 0.9992], ["Ga", 0.1638, 0.8304, 0.0046], ["Ga", 0.9967, 0.9981, 0.002], ["Ga", 0.1677, 0.3306, 0.9976], ["Ga", 0.333, 0.6663, 0.999], ["Ga", 0.3345, 0.1654, 0.0014], ["Ga", 0.5016, 0.4989, 0.9986], ["Ga", 0.665, 0.8322, 0.9976], ["Ga", 0.4988, 0.9987, 0.0011], ["Ga", 0.6698, 0.3346, 0.9997], ["Ga", 0.8322, 0.6652, 0.9996], ["Ga", 0.8283, 0.1609, 0.9997], ["N", 0.1675, 0.6633, 0.0144], ["N", 0.3333, 0.9994, 0.0147], ["N", 0.1672, 0.1648, 0.0138], ["N", 0.3345, 0.4998, 0.0124], ["N", 0.4989, 0.8318, 0.0133], ["N", 0.5018, 0.3334, 0.0132], ["N", 0.6655, 0.6655, 0.013], ["N", 0.8295, 0.9976, 0.0139], ["N", 0.6662, 0.1675, 0.0138], ["N", 0.8358, 0.5007, 0.0129], ["N", 0.9955, 0.8297, 0.015], ["N", 0.9982, 0.3311, 0.0122], ["Ga", 0.1671, 0.665, 0.0554], ["Ga", 0.3342, 0.0007, 0.0557], ["Ga", 0.1667, 0.167, 0.055], ["Ga", 0.3336, 0.5, 0.0541], ["Ga", 0.5001, 0.8327, 0.0546], ["Ga", 0.5007, 0.3342, 0.0548], ["Ga", 0.6663, 0.6668, 0.0543], ["Ga", 0.8319, 0.9994, 0.0549], ["Ga", 0.6671, 0.1672, 0.0549], ["Ga", 0.834, 0.5004, 0.0546], ["Ga", 0.9982, 0.8325, 0.0558], ["Ga", 0.9999, 0.3329, 0.054], ["N", 0.0, 0.5, 0.0686], ["N", 0.1667, 0.8333, 0.0686], ["N", 0.0, 0.0, 0.0686], ["N", 0.1667, 0.3333, 0.0686], ["N", 0.3333, 0.6667, 0.0686], ["N", 0.3333, 0.1667, 0.0686], ["N", 0.5, 0.5, 0.0686], ["N", 0.6667, 0.8333, 0.0686], ["N", 0.5, 0.0, 0.0686], ["N", 0.6667, 0.3333, 0.0686], ["N", 0.8333, 0.6667, 0.0686], ["N", 0.8333, 0.1667, 0.0686], ["Ga", 0.0, 0.5, 0.1101], ["Ga", 0.1667, 0.8333, 0.1101], ["Ga", 0.0, 0.0, 0.1101], ["Ga", 0.1667, 0.3333, 0.1101], ["Ga", 0.3333, 0.6667, 0.1101], ["Ga", 0.3333, 0.1667, 0.1101], ["Ga", 0.5, 0.5, 0.1101], ["Ga", 0.6667, 0.8333, 0.1101], ["Ga", 0.5, 0.0, 0.1101], ["Ga", 0.6667, 0.3333, 0.1101], ["Ga", 0.8333, 0.6667, 0.1101], ["Ga", 0.8333, 0.1667, 0.1101], ["N", 0.1667, 0.6667, 0.1236], ["N", 0.3333, 1.0, 0.1236], ["N", 0.1667, 0.1667, 0.1236], ["N", 0.3333, 0.5, 0.1236], ["N", 0.5, 0.8333, 0.1236], ["N", 0.5, 0.3333, 0.1236], ["N", 0.6667, 0.6667, 0.1236], ["N", 0.8333, 1.0, 0.1236], ["N", 0.6667, 0.1667, 0.1236], ["N", 0.8333, 0.5, 0.1236], ["N", 0.0, 0.8333, 0.1236], ["N", 1.0, 0.3333, 0.1236], ["Ga", 0.1667, 0.6667, 0.1651], ["Ga", 0.3333, 1.0, 0.1651], ["Ga", 0.1667, 0.1667, 0.1651], ["Ga", 0.3333, 0.5, 0.1651], ["Ga", 0.5, 0.8333, 0.1651], ["Ga", 0.5, 0.3333, 0.1651], ["Ga", 0.6667, 0.6667, 0.1651], ["Ga", 0.8333, 1.0, 0.1651], ["Ga", 0.6667, 0.1667, 0.1651], ["Ga", 0.8333, 0.5, 0.1651], ["Ga", 0.0, 0.8333, 0.1651], ["Ga", 1.0, 0.3333, 0.1651], ["N", 0.0, 0.5, 0.1787], ["N", 0.1667, 0.8333, 0.1787], ["N", 0.0, 0.0, 0.1787], ["N", 0.1667, 0.3333, 0.1787], ["N", 0.3333, 0.6667, 0.1787], ["N", 0.3333, 0.1667, 0.1787], ["N", 0.5, 0.5, 0.1787], ["N", 0.6667, 0.8333, 0.1787], ["N", 0.5, 0.0, 0.1787], ["N", 0.6667, 0.3333, 0.1787], ["N", 0.8333, 0.6667, 0.1787], ["N", 0.8333, 0.1667, 0.1787], ["Ga", 0.0, 0.5, 0.2201], ["Ga", 0.1667, 0.8333, 0.2201], ["Ga", 0.0, 0.0, 0.2201], ["Ga", 0.1667, 0.3333, 0.2201], ["Ga", 0.3333, 0.6667, 0.2201], ["Ga", 0.3333, 0.1667, 0.2201], ["Ga", 0.5, 0.5, 0.2201], ["Ga", 0.6667, 0.8333, 0.2201], ["Ga", 0.5, 0.0, 0.2201], ["Ga", 0.6667, 0.3333, 0.2201], ["Ga", 0.8333, 0.6667, 0.2201], ["Ga", 0.8333, 0.1667, 0.2201], ["N", 0.1667, 0.6667, 0.2337], ["N", 0.3333, 1.0, 0.2337], ["N", 0.1667, 0.1667, 0.2337], ["N", 0.3333, 0.5, 0.2337], ["N", 0.5, 0.8333, 0.2337], ["N", 0.5, 0.3333, 0.2337], ["N", 0.6667, 0.6667, 0.2337], ["N", 0.8333, 1.0, 0.2337], ["N", 0.6667, 0.1667, 0.2337], ["N", 0.8333, 0.5, 0.2337], ["N", 0.0, 0.8333, 0.2337], ["N", 1.0, 0.3333, 0.2337], ["H", 0.3333, 1.0, 0.2553], ["H", 0.1667, 0.1667, 0.2553], ["H", 0.3333, 0.5, 0.2553], ["H", 0.5, 0.8333, 0.2553], ["H", 0.6667, 0.6667, 0.2553], ["H", 0.6667, 0.1667, 0.2553], ["H", 0.8333, 0.5, 0.2553], ["H", 0.0, 0.8333, 0.2553], ["H", 1.0, 0.3333, 0.2553], ["N", 0.8247, 0.6884, 0.6394], ["O", 0.4441, 0.5651, 0.6977], ["O", 0.5381, 0.3384, 0.9083], ["O", 0.6554, 0.4924, 0.6834], ["O", 0.0136, 0.6814, 0.6837], ["O", 0.0483, 0.0886, 0.7407], ["O", 0.1615, 0.4023, 0.8549], ["O", 0.9845, 0.97, 0.9636], ["O", 0.2343, 0.8651, 0.9114], ["Tm", 0.0746, 0.7368, 0.8244], ["Sc", 0.7071, 0.4976, 0.9315], ["O", 0.03, 0.0213, 0.6306], ["Tm", 0.1037, 0.0069, 0.777], ["O", 0.1119, 0.1335, 0.8549], ["O", 0.0222, 0.5106, 0.9592], ["Sc", 0.8264, 0.8225, 0.9412], ["O", 0.5631, 0.8938, 0.791], ["Sc", 0.4903, 0.4663, 0.8777], ["Sc", 0.5098, 0.3437, 0.6545], ["O", 0.9811, 0.5173, 0.6335], ["N", 0.9439, 0.5676, 0.7943], ["O", 0.9831, 0.0057, 0.6867], ["Sc", 0.5746, 0.2299, 0.8756], ["Tm", 0.1233, 0.5391, 0.7767], ["Sc", 0.9676, 0.192, 0.7627], ["O", 0.6721, 0.3435, 0.96], ["N", 0.6684, 0.8809, 0.688], ["O", 0.3434, 0.8352, 0.6822], ["O", 0.0369, 0.146, 0.7994], ["Sc", 0.5204, 0.1811, 0.9397], ["O", 0.2138, 0.9754, 0.6873], ["Sc", 0.2817, 0.6078, 0.8382], ["N", 0.28, 0.6987, 0.7385], ["Tm", 0.1689, 0.6541, 0.6557], ["Sc", 0.2508, 0.5167, 0.7188], ["O", 0.1063, 0.3823, 0.7454], ["O", 0.8373, 0.2576, 0.779], ["N", 0.5469, 0.1406, 0.7996], ["Sc", 0.8285, 0.9251, 0.717], ["N", 0.1635, 0.3187, 0.9582], ["O", 0.7566, 0.3265, 0.8493], ["O", 0.32, 0.2086, 0.7867], ["Sc", 0.8361, 0.5321, 0.6582], ["O", 0.368, 0.1658, 0.6356], ["O", 0.5097, 0.0181, 0.9622], ["Sc", 0.5621, 0.9764, 0.8285], ["O", 0.4987, 0.4875, 0.9586], ["O", 0.8617, 0.5279, 0.9013], ["N", 0.5842, 0.1049, 0.9067], ["Sc", 0.3239, 0.3186, 0.9391], ["O", 0.3286, 0.6395, 0.6334], ["Sc", 0.1487, 0.2838, 0.8869], ["O", 0.4388, 0.8179, 0.8536], ["O", 0.1127, 0.6218, 0.8566], ["Tm", 0.0248, 0.1723, 0.656], ["O", 0.3413, 0.16, 0.961], ["Tm", 0.1673, 0.9942, 0.8762], ["Tm", 0.8819, 0.6785, 0.7647], ["Sc", 0.478, 0.2251, 0.76], ["O", 0.835, 0.1439, 0.6353], ["O", 0.7198, 0.9432, 0.8449], ["O", 0.4109, 0.2841, 0.7255], ["O", 0.2202, 0.9487, 0.8066], ["Tm", 0.2295, 0.3036, 0.8207], ["Tm", 0.3192, 0.8752, 0.7734], ["Sc", 0.8736, 0.7085, 0.8856], ["O", 0.9825, 0.8711, 0.911], ["O", 0.4655, 0.5972, 0.8525], ["N", 0.6582, 0.8308, 0.9575], ["N", 0.3984, 0.0498, 0.8603], ["Sc", 0.6628, 0.9791, 0.6517], ["O", 0.5227, 0.8253, 0.9071], ["Sc", 0.7039, 0.8324, 0.7746], ["Tm", 0.9509, 0.4319, 0.873], ["Tm", 0.4848, 0.8598, 0.7153], ["O", 0.1657, 0.4982, 0.6818], ["O", 0.3413, 0.4459, 0.9052], ["O", 0.6522, 0.4234, 0.7615], ["Tm", 0.92, 0.9719, 0.8318], ["O", 0.7209, 0.7193, 0.7393], ["Sc", 0.3458, 0.9859, 0.6556], ["O", 0.1603, 0.3394, 0.6297], ["Sc", 0.4132, 0.9185, 0.8895], ["O", 0.1549, 0.8216, 0.966], ["Sc", 0.591, 0.7778, 0.8706], ["N", 0.1033, 0.8343, 0.7504], ["O", 0.1804, 0.8451, 0.6335], ["Sc", 0.9923, 0.3214, 0.9453], ["N", 0.7673, 0.0025, 0.7491], ["Tm", 0.1541, 0.9821, 0.9409], ["O", 0.51, 0.0026, 0.6337], ["O", 0.9961, 0.3117, 0.9033], ["Sc", 0.1719, 0.7984, 0.7136], ["Sc", 0.6446, 0.998, 0.9379], ["O", 0.8155, 0.6566, 0.9599], ["O", 0.4277, 0.3163, 0.8467], ["Sc", 0.6485, 0.0797, 0.7673], ["Tm", 0.6343, 0.6842, 0.6627], ["O", 0.6493, 0.8226, 0.6304], ["Tm", 0.5723, 0.4982, 0.7236], ["N", 0.4794, 0.0316, 0.7409], ["N", 0.8795, 0.8434, 0.7912], ["Tm", 0.0186, 0.8682, 0.6593], ["O", 0.8177, 0.1538, 0.9599], ["O", 0.2474, 0.7164, 0.8048], ["N", 0.979, 0.8297, 0.8529], ["O", 0.2128, 0.1529, 0.9095], ["N", 0.6692, 0.6567, 0.9009], ["Sc", 0.3859, 0.1345, 0.8218], ["Sc", 0.1733, 0.6959, 0.9416], ["Tm", 0.7574, 0.364, 0.8024], ["O", 0.6723, 0.361, 0.6351], ["O", 0.2415, 0.4803, 0.8026], ["O", 0.4861, 0.4928, 0.6358], ["Tm", 0.484, 0.6526, 0.9348], ["Sc", 0.3003, 0.4661, 0.6577], ["O", 0.3269, 0.6764, 0.9589], ["Tm", 0.2022, 0.1368, 0.7095], ["O", 0.2307, 0.282, 0.6786]]}, "definitions": "The barrier for holes is the channel's valence edge less the insulator's, and that for electrons is the insulator's conduction edge less the channel's. By our own rule, the glass's valence edge passes over one filled level for every 20 anions, which in oxides usually puts it 0.2 to 0.7 eV under the highest, and with nitrogen can put it further. Its conduction edge passes over up to as many empty levels that are spread over fewer than ten atoms.", "run_times": ["r²SCAN and HSE06 on the channel's crystal in our DFT code (4 atoms): 11 s on 16 vCPUs (Intel Xeon).", "melt, quench and vibrations of the glass with PET-MAD, 6 runs (106 atoms): 1,634 to 2,168 s each on 4 vCPUs (AMD EPYC).", "r²SCAN relaxation of the glass in our DFT code, 6 runs (106 atoms): 230 to 506 s each on 16 vCPUs (Intel Xeon).", "levels of the glass in our DFT code, once with HSE06 and twice with dielectric-dependent PBE0, 6 runs (106 atoms): 268 to 772 s each on 16 vCPUs (AMD EPYC, Intel Xeon).", "melt and quench of the insulator on the channel with PET-MAD, 10 runs (287 atoms): 569 to 1,670 s each on 16 vCPUs (AMD EPYC, Intel Xeon).", "r²SCAN relaxation of the stack in our DFT code, 10 runs (377 atoms): 504 to 1,562 s each on 16 vCPUs (Intel Xeon)."]}